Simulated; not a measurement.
{"formula": "VRu2Pt", "space_group": "P4/mmm", "property": "orbital make-up of the electronic states", "method": {"name": "r²SCAN, with Löwdin's projections of the states", "program": "our DFT code", "known_error": "In our tests on 61 crystals, our DFT code and VASP agreed within 0.05 eV on a centre and 1 point on a share nine times in ten, but another choice of orbitals often changes a share by 10 to 60% of itself, and typically moves a centre by 0.1 eV, or by 0.3 for an early metal's d and 0.7 for a metal's p."}, "notes": ["Our DFT code projects the states on free atoms' orbitals, made orthogonal by Löwdin's method, and our own script averages over energy, so counts and shares are approximate.", "A shell's centre is the mean energy of the middle 80% of its filled states, over all its element's atoms, and its marks are the means around their 10% and 90% points. Its count includes its share of the bonds, so a formally empty shell has one too.", "Energies are from the Fermi level, and states are counted down to −12 eV, or −17 for V 3d. A shell may have gaps between its marks, so its centre is a mean and needn't be a level. Weight in a distant band can pull a mark far out, and the centre too.", "Densities of states are of both spins, and are converged to about 5%, except beside narrow peaks and in dips. Those at the Fermi level are averaged over about 0.1 eV, so beside a steep edge they take in its tail.", "The rest of the states lies in shells that aren't named, such as most elements' outer s, or in no orbital, as between the atoms. Most metals' empty p shells aren't projected on, so their neighbours' counts and shares take in part of that weight.", "These states are calculated without spin–orbit coupling, which would split Pt 5d."], "values": {"filled_shells": {"V 3d": {"electrons_per_atom": 3.8, "centre_eV": -2.23, "lower_mark_eV": -5.3, "upper_mark_eV": -0.5}, "Ru 4d": {"electrons_per_atom": 7.2, "centre_eV": -2.8, "lower_mark_eV": -5.6, "upper_mark_eV": -0.6}, "Pt 5d": {"electrons_per_atom": 8.7, "centre_eV": -4.4, "lower_mark_eV": -6.0, "upper_mark_eV": -1.6}}, "states_at_the_fermi_level_per_eV_per_atom": 0.78, "mean_states_per_eV_per_atom_in_ranges_from_the_fermi_level": {"−1.5 to 0 eV": 1.13, "−0.3 to 0 eV": 0.97, "0 to 0.3 eV": 0.59, "0 to 1.5 eV": 1.08}, "shares_at_the_fermi_level_percent": {"Ru 4d": 60, "V 3d": 19, "Pt 5d": 10, "the rest": 11}, "states_at_the_fermi_level_per_eV_per_atom_of_its_element": {"V 3d": 0.6, "Ru 4d": 0.95, "Pt 5d": 0.31}}, "structure": {"cell": {"a": 3.807, "c": 3.792}, "sites": [["V", "1a", 0, 0, 0], ["Ru", "2e", 0, 0.5, 0.5], ["Pt", "1c", 0.5, 0.5, 0]], "relaxed_in": "r²SCAN", "starting_structure": "a calculated one from the Open Quantum Materials Database"}, "ground_state": {"method": "r²SCAN", "program": "our DFT code", "energy_above_hull_meV_per_atom": 18, "magnetic_order": "none"}, "notes_on_the_results": {"notes": ["Within 1.5 eV of the Fermi level the density of states, per eV and atom and averaged over about 0.1 eV, is highest (1.68) at +1.45 eV. Within 1.5 eV of the Fermi level it is lowest (0.49) at +0.35 eV."]}, "run_times": {"this_property": ["Our DFT code, r²SCAN single point with density of states (4 atoms, 9×9×9 k-mesh, 17×17×17 k-mesh for the density of states): 20 s on 4 vCPUs (AMD EPYC)."]}}